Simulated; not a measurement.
{"defect": "a dangling bond on Si, backed by two O and one Si", "passivant": "Cl", "place": "0.9 Å into the amorphous SiO₂ from interface 1, Si(001) under SiO₂", "stack": "SiO₂ on Si(001) (model 2)", "series": ["one dangling bond's passivants (at H134, a dangling bond on Si, backed by two O and one Si) in a stack of SiO₂ on Si(001) (model 2), by the passivant", "Cl on the dangling bonds in a stack of SiO₂ on Si(001) (model 2)"], "model": "The clean cell has 257 atoms and is 12.2 × 12.2 Å in the plane. It repeats 18 Å of Si and 12 Å of amorphous SiO₂, with no vacuum. In the plane the Si has r²SCAN's lattice constant (a = 5.444 Å). The film is one small, fully bonded network of about 2.2 g/cm³, which stands in for the glass. The channel's atoms with one, two and three bonds to O number 5, 4 and 3 at interface 1, and 3, 4 and 5 at interface 2. The cell is one of 48 networks that were annealed by switching bonds under a model of springs, with six H atoms on chosen sorts of site. The learned potential PET-MAD relaxed the lowest, and r²SCAN chose among eight for a low energy, a clean gap, a small field in the channel and a usual density. The cell was aged until 47 anneals and pushes with PET-MAD proposed nothing that r²SCAN put 0.01 eV lower. r²SCAN then relaxed its atoms and its period. A real interface has many local structures, and this is only one.", "method": "Plane-wave PAW DFT in our DFT code, with waves that fade out about a cutoff of 510 eV and end at 561, the one k-point (¼, ¼, ¼) and 0.01 eV of Gaussian smearing. The meta-GGA r²SCAN and the screened hybrid HSE06 each relaxed all the atoms, at a fixed lattice. The learned potential PET-MAD, which knows no charge, relaxed 11 starts of the bare defect and 40 with the passivant, and proposed their forms. Rough neutral single points, and then the relaxed states' orbitals, suggested which charges could be stable with the Fermi level between about -1.6 and 2.7 eV on HSE06's scale below. No charge past ±4 was tried, nor past ±2 in a cell that differs from the clean one only by an O atom or an added H. r²SCAN relaxed the likeliest forms, and any that were built by rule, with the charge +1, 0 or −1 when bare and 0 with the passivant. In each charge that the passivated one held, it also relaxed any new form among the lowest two that another learned potential found from those forms and 32 or more distortions. For the passivated defect that search had two rounds, whose starts and forms are counted together, repeats included. The second had more and other distortions, and handed up to twice as many forms to r²SCAN. HSE06 relaxed the lowest of them, and further starts. Each charge's lowest state was then solved again with a free spin and a search for lower electronic states. A charge counts only if it stays at the defect, and its periodic images are removed by this study's own solution of Komsa and Pasquarello's model for layered dielectrics. The single points are only of the charges that HSE06 holds. So small a cell can't show a shallow level. A layer's band edges are calculated apart, in the same functional on a k-mesh, and lined up by the potential at its inner atoms. They are the bulk material's, and lack a thin layer's confinement, though a monolayer's are those of the lone sheet. A crystal's have r²SCAN's shift from spin–orbit coupling, which nothing else has, and a glass's lie in the tails of its bands. No energy has vibrations or temperature.", "known_errors": "Against 10 measured activation energies of H₂'s reaction with dangling bonds and of the H's loss, with zero-point terms, HSE06 was 0.35 eV off on average (16% of their size). That missed our marks, but beat predicting no change between like cases. The others' mean misses were: HISS 0.36 eV (17%), r²SCAN 0.39 eV (18%). At the Si and Ge of a channel, its barriers counted from H₂ in the gas were on average 0.33 eV too low (21%), and its energies to free an H atom 0.48 eV too high (18%). Some of the measured barriers count from H₂ dissolved in the oxide, which could move that first error by 0.1 eV (6%) either way. Those are all in Si, SiGe, SiC or SiO₂, and no other material's, passivant's or step's energy was checked. r²SCAN's anharmonic X–H stretches were on average 2.6% from 12 measured ones, some of them on free surfaces. That failed our check, as it did no better between like cases than predicting no change. Against 10 measured levels of dangling bonds at Si and SiC under SiO₂, HSE06 was 0.58 eV off on average (28% of the gap). That failed our check, as it did no better between like cases than predicting no change. On Si its +1/0 levels were on average 0.31 eV too low (28%), and its 0/−1 levels 0.13 eV too high (12%). On SiC those of a C adatom over a second-layer C, which may not be the measured centre, were 2.01 eV too high (62%). Against 46 measured levels of main-group defects in bulk crystals, placed in the middle of such stacks' channels, HSE06 gave a value for 43, and was 0.13 eV off on average (7% of the gap). That missed our marks, but beat predicting no change between like cases. Against 24 measured levels of transition metals placed likewise, HSE06 was 0.18 eV off on average (13% of the gap). That passed our check. Against 9 measured levels in insulators, which are less surely assigned, HSE06 gave a value for 7, and was 0.54 eV off on average (8% of the insulator's calculated gap), mostly too low. That missed our marks, but beat predicting no change between like cases. Against 36 measured valence offsets at insulators, HSE06 was 0.73 eV off on average (36% of their size), mostly too low. That missed our marks, but beat predicting no change between like cases. HSE06's isotropic hyperfine couplings were a median of 22% from 9 measured ones. That missed our marks, but beat predicting no change between like cases. This stack's HSE06 barrier for holes from Si into amorphous SiO₂, as a mean over its interfaces, is 0.73 eV (16%) under the median of 4 laboratories' measurements. This stack's HSE06 barrier for electrons from the valence edge of Si into amorphous SiO₂, as a mean over its interfaces, is 0.51 eV (12%) under the median of 2 laboratories' measurements. A 4×4 k-mesh moved r²SCAN's formation energies of seven defects by up to 0.03 eV (about 1%) in a stack on Si that is 12 Å wide, and a Si vacancy's by 0.18 eV (about 5%) in one of 11 Å. The search for forms had one round unless the method says two, and it can miss a lower one, above all in a glass. After one round, a harder search put some charge over 0.1 eV lower in r²SCAN in 18 of 70 random defects, by 0.55 eV on average (19% of those formation energies) and up to 1.3. After two, a third round did so in 8 of 50 others, by 0.47 eV on average (23% of those formation energies) and up to 1.0. A state with fewer than two unpaired electrons had our DFT code's light search for lower electronic states, and its standard one lowered none of 180 such states. In 139 defects, VASP's r²SCAN levels on the same structures differed by 0.02 eV on average (0.8% of the first layer's HSE06 gap). In 73 cases drawn at random, a wider search from another seed found a passivated form over 0.1 eV lower in r²SCAN for 21, by up to 3.44 eV (74% of its binding energy). In 69 cases, VASP's r²SCAN binding energy on the same structures differed by 0.03 eV on average (0.5%).", "notes": ["The stack was built round an H atom at this site, so a larger passivant may have less room than one that was there as the insulator grew.", "In each charge the search preferred forms in which the passivant stays as a cap on that atom. One with other bonds can be lower.", "Where a charge has rebonded, that goes into its binding and reaction energies too.", "Bare: In HSE06's charge +1 every held start rebonded, so that the defect left the site at which it was made, or spread into the glass. A level to a charge that stayed includes that rearrangement, which needn't be undone when the carrier returns.", "Bare: In r²SCAN charge 0 lies 1.61 eV lower, by its relaxation alone, once the defect has moved to a site nearby, which isn't counted here.", "Bare: In r²SCAN charge −1 lies 1.92 eV lower, by its relaxation alone, once the defect has moved to a site nearby, which isn't counted here.", "Bare: The defect may have further levels in its own layer's wider gap, since a charge whose orbital lies in the bands of Si can't be kept on it here.", "Bare: At a level outside the gap of Si, one of the two charges would in time give its carrier to those bands. It stays at the defect here, since this thin cell's gap is wider or its own atoms hold it.", "With the passivant: No other charge was run, as no form had an orbital at the defect that could take one in that range. This cell can't show a shallow level.", "With the passivant: The defect may have further levels in its own layer's wider gap, since a charge whose orbital lies in the bands of Si can't be kept on it here."], "conventions": "Edges, levels and orbitals count from each functional's own valence edge of Si, where that layer comes nearest to the bare defect. A built-in field makes that edge vary with depth, which moves any energy that changes the charge. A binding energy is what it takes to remove the passivant, and a reaction energy is negative where passivation gives energy off. An energy at an edge or at mid-gap has the Fermi level there in Si, and each defect in its lowest held charge. Atoms keep their numbers in the clean stack, added ones follow those, and z runs across the layers. Each near atom is at its periodic image nearest the defect, so a bond may cross the cell's edge. An IAO charge is an atom's charge in our DFT code's intrinsic atomic orbitals.", "band_edges_eV": {"HSE06": {"Si": {"valence": 0.0, "conduction": 1.13}, "amorphous SiO₂": {"valence": -3.77, "conduction": 3.71}}, "HISS": {"Si": {"valence": 0.0, "conduction": 1.41}, "amorphous SiO₂": {"valence": -4.25, "conduction": 4.29}}, "TASK": {"Si": {"valence": 0.0, "conduction": 1.0}, "amorphous SiO₂": {"valence": -3.49, "conduction": 5.01}}, "r²SCAN": {"Si": {"valence": 0.0, "conduction": 0.76}, "amorphous SiO₂": {"valence": -3.16, "conduction": 3.2}}, "G₀W₀ from HSE06, in the bulk crystal, on HSE06's scale, with no like correction to the defect's levels": {"known_error": "G₀W₀'s edges aren't shown to be better than the hybrids'. It has no vertex terms or vibrations, its gap of Si is 1.41 eV, or 26% over the 1.12 measured at room temperature, and a start from r²SCAN made seven crystals' gaps 6 to 15% narrower.", "Si": {"valence": -0.55, "conduction": 0.86}}}, "binding_energy_eV": {"against a free Cl atom": {"with both in charge 0": {"HSE06": 4.28, "HISS": 4.33, "r²SCAN": 4.44}, "at the valence edge": {"HSE06": 2.53, "HISS": 2.37, "r²SCAN": 2.91}, "at mid-gap": {"HSE06": 3.1, "HISS": 3.07, "r²SCAN": 3.29}, "at the conduction edge": {"HSE06": 3.66, "HISS": 3.78, "r²SCAN": 3.67}}}, "reaction_energy_at_mid-gap_eV": {"exchanging atoms with Cl₂ molecules": {"HSE06": -1.79, "HISS": -1.87, "r²SCAN": -1.99}, "from HCl, giving off 1/2 H₂": {"HSE06": -0.81, "HISS": -0.85, "r²SCAN": -1.03}}, "effect on the gap of Si": {"bare, it has the charge +1 across the gap, as a fixed charge or an ionised donor; with the passivant, it is neutral across the gap": ["HSE06", "HISS", "r²SCAN"]}, "lowest_held_charges_as_the_Fermi_level_rises_through_that_gap": {"bare": {"HSE06": ["+1"], "HISS": ["+1"], "TASK": ["+1"], "r²SCAN": ["+1"]}, "passivated": {"HSE06": ["0"], "HISS": ["0"], "r²SCAN": ["0"]}}, "charge_transition_levels_eV": {"bare": {"+1/0, which are never the lowest together in HSE06": {"HSE06": 1.75, "HISS": 1.96, "TASK": 1.69, "r²SCAN": 1.53}, "+1/−1": {"HSE06": 1.53, "HISS": 1.82, "TASK": 1.45, "r²SCAN": 1.29}, "0/−1, which are never the lowest together in HSE06": {"HSE06": 1.31, "HISS": 1.68, "TASK": 1.21, "r²SCAN": 1.05}}, "passivated": "No deep level was found."}, "agreement_of_the_functionals": {"spread_of_the_binding_energy_at_mid-gap": "0.22 eV, or 7% of HSE06's binding energy", "all_give_the_reaction_with_the_elements_one_sign": true, "all_give_one_effect_on_the_gap": true}, "bare_at_mid-gap_in_HSE06": [{"charge": "+1", "net_spin_moment_mu_B": 0, "atoms": [{"atom": "Si133", "bonds_angstrom": {"O234": 1.628, "O215": 1.642, "O256": 1.655, "Si126": 2.421}, "bond_angles_degrees": [105.8, 108.0, 109.0, 109.1, 112.2, 112.7], "iao_charge": 1.48, "iao_charge_in_the_clean_stack": 1.17}, {"atom": "Si120", "bonds_angstrom": {"Si109": 2.289, "Si107": 2.32, "Si5": 2.333}, "bond_angles_degrees": [105.5, 121.0, 124.6], "iao_charge": 0.16, "iao_charge_in_the_clean_stack": 0.48}, {"atom": "O256", "bonds_angstrom": {"Si133": 1.655, "Si115": 1.688}, "bond_angles_degrees": [136.8], "iao_charge": -0.89, "iao_charge_in_the_clean_stack": -0.87}], "new_bonds_angstrom": {"Si133–O256": 1.66}, "broken_bonds_angstrom": {"Si120–O256": 3.2}, "largest_move_of_a_host_atom_angstrom": {"within 5 Å": 1.17, "beyond": 0.24}, "localised_orbitals": [{"eV": 0.29, "spin": "both", "filling": 0.0, "share_on_the_near_atoms": 0.5, "largest_shares": {"Si120": 0.41}}], "included_correction_for_periodic_images_eV": 0.01}], "passivated_in_HSE06": [{"charge": "0", "net_spin_moment_mu_B": 0, "atoms": [{"atom": "Cl258", "bonds_angstrom": {"Si133": 2.071}, "iao_charge": -0.3}, {"atom": "Si133", "bonds_angstrom": {"O234": 1.63, "O215": 1.636, "Cl258": 2.071, "Si126": 2.468}, "bond_angles_degrees": [100.7, 103.4, 111.0, 111.6, 114.3, 114.3], "iao_charge": 1.28, "iao_charge_in_the_clean_stack": 1.17}], "new_bonds_angstrom": {"Si133–Cl258": 2.07}, "largest_move_of_a_host_atom_angstrom": {"within 5 Å": 0.14, "beyond": 0.11}, "included_correction_for_periodic_images_eV": 0.0, "near_atoms_angstrom": {"Cl258": [-0.11, 0.41, 0.95], "Si133": [0.11, -0.41, -0.95], "O234": [-0.92, -1.67, -0.85], "O215": [1.67, -0.9, -0.97], "Si126": [-0.47, 1.24, -2.69], "Si9": [-1.82, -2.38, 0.34], "O244": [-0.18, 3.12, -0.07], "Si153": [3.05, -0.07, -0.78], "O211": [2.68, 1.45, -1.09], "O246": [-0.91, -2.76, 1.63], "Si146": [-1.22, 2.92, -1.28], "O243": [-3.12, -1.46, 0.65], "O220": [-2.7, 2.67, -0.67], "Si140": [0.9, 4.0, 0.72], "O233": [-3.99, 1.01, 0.89], "O256": [0.66, -2.06, -3.88], "O197": [-2.69, 2.98, 1.95], "H141": [0.72, 3.86, 2.16], "O203": [-0.89, 0.16, 4.69]}}], "higher_forms_with_the_passivant": {"charge 0": {"r²SCAN": [{"eV_higher": 1.33, "net_spin_moment_mu_B": 0, "new_bonds_angstrom": {"Si126–O244": 1.63, "Si133–Cl258": 2.1, "Si140–Si146": 2.35}, "broken_bonds_angstrom": {"Si126–Si146": 3.15, "Si140–O244": 3.16}}]}}, "run_times": ["r²SCAN relaxation in our DFT code, 12 runs (256 to 257 atoms): 65 to 170 s each on 16 vCPUs (AMD EPYC, Intel Xeon 6975P-C).", "search of the defect's forms with the learned potential PET-MAD, 3 runs (256 to 257 atoms): 232 to 407 s each on 16 vCPUs (AMD EPYC, Intel Xeon).", "r²SCAN single point with a search for lower states in our DFT code, 5 runs (256 to 257 atoms): 113 to 255 s each on 16 vCPUs (AMD EPYC).", "r²SCAN rough single points on the proposed forms in our DFT code, 4 runs (256 to 257 atoms): 18 to 333 s each on 16 vCPUs (AMD EPYC, Intel Xeon).", "r²SCAN relaxation in our DFT code (256 atoms): 20 s on one H200.", "HSE06 relaxation in our DFT code, 4 runs (256 to 257 atoms): 17 to 28 s each on one H200.", "HSE06 single point with a search for lower states in our DFT code, 3 runs (256 to 257 atoms): 31 to 37 s each on one H200.", "HSE06 single point with a search for lower states in our DFT code (256 atoms): 52 s on one H100.", "HISS single point with a search for lower states in our DFT code (256 atoms): 71 s on one H100.", "HISS single point with a search for lower states in our DFT code, 3 runs (256 to 257 atoms): 46 to 67 s each on one H200.", "TASK single point with a search for lower states in our DFT code, 4 runs (256 to 257 atoms): 122 to 213 s each on 16 vCPUs (AMD EPYC).", "relaxations with a learned potential, and not DFT, 2 runs (257 atoms): 5 to 10 s each on one shared H100.", "HSE06 relaxation in our DFT code (257 atoms): 425 s on 16 vCPUs (Intel Xeon 6975P-C).", "HSE06 single point with a search for lower states in our DFT code (257 atoms): 735 s on 32 vCPUs (Intel Xeon).", "HISS single point with a search for lower states in our DFT code (257 atoms): 707 s on 32 vCPUs (AMD EPYC)."]}